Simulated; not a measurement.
{"formula": "Zr2MoO6", "space_group": "P-1", "property": "infrared spectrum", "method": {"name": "r²SCAN+U (U = 2.7 eV on Mo), from the harmonic vibrations at Γ and the Born charges, with those charges from Berry phases, and with the electronic permittivity in HSE06", "program": "dft", "known_error": "In our tests of r²SCAN on 200 measured infrared and Raman lines of 41 crystals, half of the frequencies were within 1.6% and nine in ten within 7%, soft ones worst, but no intensity was compared with a measurement; none of those tests was on a magnet."}, "notes": ["In our tests HSE06's electronic permittivity was 5% below the measured one in MnO, and 7 to 25% below PBEsol+U's in four oxides.", "By symmetry, the optical modes are 12Ag, seen in Raman spectra alone; and 12Au, seen in infrared spectra alone.", "Only a few kinds of bond are examined in naming a mode's motion, so it may also stretch others.", "The lines are at their harmonic, transverse frequencies. Stability away from Γ wasn't calculated. Intensities are areas, averaged over directions and for a mole of the formula as it's written. A relative one has the largest as 100, and is null where symmetry forbids the line. Only the main shares of the kinetic energy are given.", "The remaining notes are on the crystal's structure and ground state.", "The gap in r²SCAN+U may be too narrow, but a U on Mo or W can also open a gap in a crystal that is really a metal.", "r²SCAN+U can choose the wrong magnetic order, or give one to a crystal that really has none."], "caution": "The crystal's structure or ground state is in some doubt; see the notes after the results.", "values": {"infrared_active_lines": 12, "strongest_line_cm-1": 386, "its_intensity_km_per_mol": 2477, "total_intensity_km_per_mol": 11970, "highest_polar_longitudinal_frequency_cm-1": 781, "lines": [{"frequency_cm-1": 136, "symmetry": "Au", "relative_intensity": 2, "raman_active": false, "kinetic_energy": "Mo 58%, Zr 28%"}, {"frequency_cm-1": 160, "symmetry": "Ag", "relative_intensity": null, "raman_active": true, "kinetic_energy": "Zr 93%"}, {"frequency_cm-1": 185, "symmetry": "Ag", "relative_intensity": null, "raman_active": true, "kinetic_energy": "Zr 75%, O 25%"}, {"frequency_cm-1": 191, "symmetry": "Au", "relative_intensity": 5, "raman_active": false, "kinetic_energy": "O 39%, Mo 31%, Zr 30%"}, {"frequency_cm-1": 232, "symmetry": "Ag", "relative_intensity": null, "raman_active": true, "kinetic_energy": "O 75%, Zr 25%"}, {"frequency_cm-1": 273, "symmetry": "Au", "relative_intensity": 49, "raman_active": false, "kinetic_energy": "O 70%, Mo 28%"}, {"frequency_cm-1": 290, "symmetry": "Ag", "relative_intensity": null, "raman_active": true, "kinetic_energy": "Zr 83%, O 17%"}, {"frequency_cm-1": 292, "symmetry": "Au", "relative_intensity": 23, "raman_active": false, "kinetic_energy": "Mo 43%, Zr 39%, O 18%"}, {"frequency_cm-1": 302, "symmetry": "Au", "relative_intensity": 72, "raman_active": false, "kinetic_energy": "O 59%, Mo 35%"}, {"frequency_cm-1": 330, "symmetry": "Au", "relative_intensity": 48, "raman_active": false, "kinetic_energy": "O 83%, Zr 16%", "motion": "stretches Zr–O"}, {"frequency_cm-1": 344, "symmetry": "Au", "relative_intensity": 62, "raman_active": false, "kinetic_energy": "O 82%, Zr 17%", "motion": "stretches Zr–O"}, {"frequency_cm-1": 351, "symmetry": "Ag", "relative_intensity": null, "raman_active": true, "kinetic_energy": "O 97%"}, {"frequency_cm-1": 386, "symmetry": "Au", "relative_intensity": 100, "raman_active": false, "kinetic_energy": "O 80%", "motion": "stretches Mo–O"}, {"frequency_cm-1": 439, "symmetry": "Ag", "relative_intensity": null, "raman_active": true, "kinetic_energy": "O 94%", "motion": "stretches Zr–O"}, {"frequency_cm-1": 452, "symmetry": "Ag", "relative_intensity": null, "raman_active": true, "kinetic_energy": "O 92%"}, {"frequency_cm-1": 468, "symmetry": "Au", "relative_intensity": 60, "raman_active": false, "kinetic_energy": "O 93%"}, {"frequency_cm-1": 475, "symmetry": "Ag", "relative_intensity": null, "raman_active": true, "kinetic_energy": "O 100%", "motion": "stretches Zr–O"}, {"frequency_cm-1": 504, "symmetry": "Au", "relative_intensity": 31, "raman_active": false, "kinetic_energy": "O 96%", "motion": "stretches Zr–O and Mo–O"}, {"frequency_cm-1": 520, "symmetry": "Au", "relative_intensity": 19, "raman_active": false, "kinetic_energy": "O 96%", "motion": "stretches Zr–O and Mo–O"}, {"frequency_cm-1": 527, "symmetry": "Ag", "relative_intensity": null, "raman_active": true, "kinetic_energy": "O 99%", "motion": "stretches Mo–O and Zr–O"}, {"frequency_cm-1": 556, "symmetry": "Ag", "relative_intensity": null, "raman_active": true, "kinetic_energy": "O 100%", "motion": "stretches Zr–O"}, {"frequency_cm-1": 596, "symmetry": "Ag", "relative_intensity": null, "raman_active": true, "kinetic_energy": "O 99%", "motion": "stretches Zr–O"}, {"frequency_cm-1": 693, "symmetry": "Au", "relative_intensity": 12, "raman_active": false, "kinetic_energy": "O 94%", "motion": "stretches Zr–O and Mo–O"}, {"frequency_cm-1": 778, "symmetry": "Ag", "relative_intensity": null, "raman_active": true, "kinetic_energy": "O 95%", "motion": "stretches Zr–O and Mo–O"}]}, "structure": {"cell": {"a": 3.333, "b": 4.072, "c": 7.944, "alpha": 75.59, "beta": 78.69, "gamma": 89.79}, "sites": [["Zr", "2i", 0.3229, 0.3294, 0.3435], ["Mo", "1a", 0, 0, 0], ["O", "2i", 0.1163, 0.7931, 0.791], ["O", "2i", 0.2657, 0.7552, 0.4648], ["O", "2i", 0.4239, 0.7324, 0.1171]], "relaxed_in": "r²SCAN+U (U = 2.7 eV on Mo)", "starting_structure": "a calculated one from the Alexandria database"}, "ground_state": {"method": "r²SCAN+U", "program": "dft", "energy_above_hull_meV_per_atom": 74, "magnetic_order": "ferromagnetic", "kind_of_order_is_decided_in_this_method": false}, "notes_on_the_results": {"notes": ["The Born charges, as means over directions and each element's atoms, are 5.50 for Zr, 5.24 for Mo and −2.71 for O. A line's dipole needn't follow from the mean Born charges, since their principal values run from 3.09 to 6.77 for Mo and from −4.22 to −1.13 for O.", "The remaining notes are on the crystal's structure and ground state.", "The magnetic order is undecided, since the lowest states are too close to rank with confidence.", "The gap depends on the order: in r²SCAN+U and on the same k-points, another state, with opposed spins and no net moment, has a gap that is 0.15 eV wider.", "A U works against bonds between atoms of Mo or W, and favours moments in their place. In this crystal, atoms of Mo or W have moments, and their polyhedra share edges or faces. Not all such neighbours really bond. But if these do, their moments, their couplings and the gap may be false, and a form with shorter bonds may be more stable. An oxide may also seem much more stable than it is: of 36 with such moments, the U lowered the energy above the hull in 28, and by over 100 meV per atom in 11."]}, "run_times": {"this_property": ["r²SCAN+U finite-difference Γ-point phonons with their ground state (9 atoms, 144 k-points, spin-polarised): 3.4 min on 16 vCPUs (Intel Xeon).", "r²SCAN+U single point with Berry-phase polarisation, 28 runs (9 atoms, 252 k-points, spin-polarised): 15 to 32 s each on 16 vCPUs (Intel Xeon), summing to 11 min.", "HSE06 single point (9 atoms, 48 k-points, spin-polarised): 85 s on 16 vCPUs (Intel Xeon).", "HSE06 DFPT permittivity and Born charges with their ground state (9 atoms, 48 k-points, further k-points of its own for the field's response, spin-polarised): 6.6 min on 16 vCPUs (Intel Xeon).", "Together these used 5.8 vCPU-hours."]}}